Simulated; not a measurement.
{"formula": "GaC3NH12", "space_group": "R3m", "property": "Bader charges", "method": {"name": "r²SCAN+rVV10, with Bader's analysis of the density", "program": "our DFT code", "known_error": "In our tests on over 100 crystals, our DFT code's and VASP's mean charges of an element differed by 0.01 e in the median, and by about 0.3 e at most, in perchlorates, where our DFT code's match a calculation with all the electrons."}, "notes": ["Sites are numbered by element in the order of the structure's list, and are given only where an element's atoms differ by 0.05 e or more.", "A Bader charge is not an oxidation state: in a salt it's usually smaller, and in an alloy it also counts how the atoms share the space.", "Our own script averages the atoms' charges, and gives any maximum of the density on a bond between two like atoms of a non-metal or metalloid to those atoms.", "The remaining notes are on the crystal's structure and ground state.", "In a crystal of molecules, the gap in r²SCAN+rVV10 was typically 35 to 45% narrower than by G₀W₀ in our tests."], "values": {"mean_charges_e": {"N": -1.14, "H": -0.07, "Ga": 1.17, "C": 0.28}, "charges_of_unlike_sites_e": {"H1": 0.03, "H2": -0.42, "H3": 0.05}, "mean_basin_volumes_Å3": {"N": 8.8, "H": 8.7, "Ga": 16.0, "C": 8.9}}, "structure": {"cell": {"a": 9.101, "c": 6.494}, "sites": [["N", "3a", 0, 0, 0.0033], ["H", "9b", 0.0889, 0.9111, 0.248], ["H", "9b", 0.2361, 0.7639, 0.3049], ["H", "18c", 0.023, 0.2417, 0.0237], ["Ga", "3a", 0, 0, 0.6852], ["C", "9b", 0.0882, 0.9118, 0.0794]], "relaxed_in": "r²SCAN+rVV10", "starting_structure": "a measured one from the Crystallography Open Database"}, "ground_state": {"method": "r²SCAN+rVV10", "program": "our DFT code", "energy_above_hull_meV_per_atom": 195, "magnetic_order": "none"}, "notes_on_the_results": {"notes": ["The remaining notes are on the crystal's structure and ground state.", "Its volume ends 7% smaller than in the measured structure from which it began. The calculation leaves out thermal and zero-point expansion."]}, "run_times": {"this_property": ["Our DFT code, r²SCAN+rVV10 single point with Bader charges (17 atoms, 224 k-points): 20 s on 4 vCPUs (Intel Xeon)."]}}